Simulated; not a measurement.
{"material": "amorphous Hf₅₁Zr₃₉Ti₁₀ oxide", "family": "amorphous high-κ oxides", "design": {"base": "Hf", "second": "Zr", "second_percent": 39, "third": "Ti", "third_percent": 10, "fourth": null, "fourth_percent": 0, "nitrogen": 0}, "nominal_atomic_percent": {"Hf": 17.0, "O": 66.67, "Ti": 3.33, "Zr": 13.0}, "method": "One cell of this glass, which learned potentials quenched from the melt and DFT then relaxed. One cell's values scatter about the glass's. Springs kept the hot anions from pairing. So fast a quench leaves more disorder than a real glass has, and the composition may really crystallise or unmix. VASP then calculated the cells in r²SCAN+rVV10 at one k-point, without spin. A cell counts as relaxed if no force is over 0.15 eV/Å. A learned potential proposes how the ions follow a strain or a field, and directions in which it slides are pinned. That can leave one cell's modulus a fifth too high. The moduli are Voigt's averages, an upper bound. Neighbours are counted within 1.32 times the cation's usual distance to its three nearest anions, and their means are over the cations. The mean bond length averages each kind of bond's median. The formation energy is from the elements' crystals and molecules, whose runs had their own cutoff and k-meshes, with no correction. The electrons' responses are plain r²SCAN's. The spectrum is of independent electrons on a finer mesh, with the empty bands raised by HSE06's shift. Tauc's line is fitted where α is 30,000 to 200,000 per cm, and no gap is given where it ends well below the cells' lowest transitions. The index is at 633 nm, from ε∞ in a finite field, with that spectrum's dispersion.", "check_against_measurements": {"summary": "Against measurements on dense films and bulk glasses of oxides and oxynitrides, this method's mean error, and its root-mean-square error in a change, were: density 1% low and 5% (45 cases); Young's modulus 18% low and 21% (29 cases); index 1% high and 3% (34 cases); dielectric constant κ 3% low and 37% (76 cases); Tauc gap 13% low and 23% (31 cases, and 1 with no value). Over amorphous materials of all sorts, they were 1% high and 2% for 50 bond lengths, and 1% high and 13% for 53 coordination numbers. No formation energy or thermal conductivity was compared.", "properties": {"density": {"bar": "met", "least_change_taken_as_resolved": "12%"}, "Young's modulus": {"bar": "missed, with an error in a change of 21% (23% among films), against a bar of 11% and 64% for predicting no change", "least_change_taken_as_resolved": "26%"}, "refractive index": {"bar": "missed, with an error in a change of 4.1% among films, against a bar of 3.5% and 19% for predicting no change", "least_change_taken_as_resolved": "7%"}, "dielectric constant κ": {"bar": "missed, with an error in a change of 37% (45% among films), against a bar of 15% and 90% for predicting no change", "least_change_taken_as_resolved": "57%"}, "Tauc gap": {"bar": "missed, with an error in a change of 23%, against a bar of 9% and 39% for predicting no change", "least_change_taken_as_resolved": "26%"}, "mean bond length": {"bar": "missed, with an error in a change of 2.7% among films, against a bar of 2% and 22% for predicting no change", "least_change_taken_as_resolved": "4%"}, "mean coordination number": {"bar": "missed, with an error in a change of 13% (15% among films), against a bar of 10% and 69% for predicting no change", "least_change_taken_as_resolved": "17%"}}}, "known_limit": "In the comparison with measurements, five of nine films with much La or Zr had a calculated κ of 1.6 to 1.8 times the measured one, though two of LaLuO₃ had a third too little. So a rise in κ that comes from adding either may not be real.", "atoms_in_the_cell": {"Hf": 17, "O": 68, "Ti": 4, "Zr": 13}, "density_g_per_cm3": 7.379, "youngs_modulus_gpa": 132.973, "mean_coordination": 6.471, "mean_bond_length_angstrom": 2.106, "formation_energy_ev_per_atom": -3.663, "static_dielectric_constant": 27.048, "refractive_index": 2.17, "tauc_gap_ev": 4.467, "bulk_modulus_gpa": 128.623, "shear_modulus_gpa": 50.077, "electronic_dielectric_constant": 4.55, "hse06_gap_between_levels_at_gamma_ev": 4.621, "failures": [], "structure_from_the_learned_potential": {"cubic_cell_side_angstrom": 10.755, "positions_angstrom": {"Hf": [[6.915, 3.348, 3.225], [1.894, 8.897, 2.363], [8.101, 2.161, 9.554], [3.308, 8.993, 9.791], [1.033, 0.613, 8.612], [3.326, 3.056, 4.634], [9.083, 0.746, 6.832], [3.698, 8.097, 5.515], [10.531, 0.436, 1.315], [7.248, 0.185, 1.497], [5.831, 3.076, 7.125], [10.41, 4.091, 7.505], [1.065, 6.196, 4.598], [4.884, 0.17, 3.772], [2.459, 5.663, 10.507], [8.809, 7.778, 6.725], [5.363, 4.158, 10.701]], "O": [[3.514, 9.677, 3.16], [4.618, 1.506, 5.41], [6.163, 1.416, 2.685], [4.909, 4.055, 3.597], [5.038, 7.047, 4.441], [2.008, 9.417, 5.452], [5.389, 10.174, 8.478], [2.167, 6.879, 6.231], [2.545, 4.81, 3.931], [0.502, 10.072, 3.407], [1.507, 2.012, 4.665], [5.956, 6.859, 2.14], [9.37, 4.156, 1.342], [3.906, 3.882, 6.444], [0.1, 10.231, 7.002], [8.653, 8.762, 4.673], [9.346, 3.559, 5.771], [6.397, 3.223, 9.252], [7.335, 6.854, 5.702], [6.59, 4.927, 7.282], [8.808, 1.408, 0.626], [0.139, 7.379, 3.033], [10.012, 0.888, 5.062], [2.332, 7.846, 0.598], [10.101, 7.846, 8.404], [2.13, 0.93, 6.85], [0.571, 1.578, 10.359], [10.629, 4.849, 3.649], [9.436, 3.68, 9.365], [2.626, 7.3, 3.659], [7.918, 5.232, 3.738], [6.78, 3.411, 5.33], [8.923, 10.438, 2.434], [4.936, 9.721, 5.542], [6.641, 0.821, 10.299], [1.115, 9.421, 9.325], [0.537, 5.826, 0.475], [10.617, 7.516, 5.821], [4.644, 1.785, 8.113], [7.514, 1.842, 7.476], [7.365, 7.804, 8.487], [8.971, 0.338, 8.956], [7.369, 9.275, 0.196], [2.982, 0.349, 9.207], [9.012, 6.83, 0.234], [10.54, 2.023, 7.633], [6.364, 9.644, 3.04], [4.277, 2.336, 0.192], [1.126, 4.656, 6.218], [4.385, 6.733, 6.988], [6.623, 3.885, 1.364], [4.0, 5.426, 1.045], [9.112, 5.64, 7.071], [4.884, 7.754, 9.818], [8.631, 2.38, 3.298], [8.34, 7.661, 2.417], [8.075, 9.738, 6.976], [4.412, 10.271, 0.28], [4.015, 5.041, 9.139], [1.281, 4.493, 8.866], [6.512, 5.741, 10.142], [3.526, 1.73, 3.002], [1.975, 7.016, 8.948], [10.612, 9.092, 1.043], [0.515, 2.192, 2.107], [2.066, 3.745, 0.59], [3.172, 9.023, 7.615], [1.852, 10.716, 1.236]], "Ti": [[7.864, 4.946, 5.763], [1.039, 0.257, 5.346], [9.678, 8.925, 3.238], [4.778, 0.875, 9.89]], "Zr": [[7.047, 7.318, 0.504], [2.77, 5.273, 7.427], [1.12, 8.363, 7.341], [10.328, 2.815, 4.073], [4.014, 0.179, 7.049], [7.281, 9.814, 8.917], [0.061, 3.624, 0.16], [2.569, 1.842, 1.289], [5.774, 6.545, 8.372], [0.031, 7.703, 10.331], [6.854, 7.786, 3.841], [4.187, 5.831, 3.021], [9.491, 5.86, 2.236]]}}, "structure_relaxed_by_dft": {"cubic_cell_side_angstrom": 10.736, "positions_angstrom": {"Hf": [[6.905, 3.348, 3.2], [1.889, 8.871, 2.361], [8.029, 2.181, 9.602], [3.343, 8.984, 9.774], [1.028, 0.625, 8.603], [3.353, 3.029, 4.616], [9.086, 0.831, 6.824], [3.7, 8.083, 5.479], [10.499, 0.445, 1.368], [7.216, 0.134, 1.511], [5.791, 3.025, 7.097], [10.361, 4.112, 7.505], [1.052, 6.193, 4.602], [4.913, 0.111, 3.787], [2.451, 5.662, 10.496], [8.782, 7.793, 6.701], [5.344, 4.165, 10.686]], "O": [[3.522, 9.606, 3.202], [4.628, 1.491, 5.425], [6.191, 1.379, 2.743], [4.89, 4.023, 3.547], [5.028, 7.008, 4.415], [2.021, 9.413, 5.443], [5.374, 10.156, 8.482], [2.171, 6.878, 6.212], [2.519, 4.771, 3.934], [0.494, 10.058, 3.41], [1.516, 2.029, 4.676], [5.971, 6.761, 2.103], [9.395, 4.168, 1.319], [3.892, 3.878, 6.429], [0.102, 10.248, 6.983], [8.598, 8.681, 4.656], [9.289, 3.501, 5.814], [6.308, 3.201, 9.222], [7.225, 6.865, 5.805], [6.566, 4.869, 7.281], [8.783, 1.381, 0.648], [0.215, 7.42, 3.015], [10.006, 0.911, 5.035], [2.352, 7.849, 0.581], [10.078, 7.891, 8.35], [2.128, 0.928, 6.847], [0.601, 1.574, 10.374], [10.523, 4.913, 3.672], [9.38, 3.662, 9.333], [2.625, 7.264, 3.652], [7.733, 5.287, 3.828], [6.76, 3.35, 5.316], [8.897, 10.41, 2.469], [4.952, 9.685, 5.56], [6.617, 0.809, 10.3], [1.126, 9.412, 9.299], [0.533, 5.879, 0.548], [10.604, 7.531, 5.785], [4.583, 1.777, 8.105], [7.455, 1.795, 7.524], [7.366, 7.833, 8.461], [9.0, 0.406, 8.95], [7.394, 9.261, 0.171], [2.975, 0.334, 9.201], [9.011, 6.858, 0.121], [10.579, 2.054, 7.615], [6.35, 9.538, 3.001], [4.249, 2.351, 0.208], [1.098, 4.683, 6.234], [4.373, 6.697, 6.968], [6.668, 3.735, 1.279], [3.989, 5.415, 1.033], [9.093, 5.661, 7.02], [4.912, 7.734, 9.798], [8.647, 2.438, 3.285], [8.388, 7.6, 2.369], [8.11, 9.774, 6.953], [4.403, 10.273, 0.297], [3.967, 5.026, 9.139], [1.221, 4.49, 8.909], [6.512, 5.718, 10.085], [3.537, 1.67, 3.013], [1.928, 6.993, 8.927], [10.591, 9.088, 1.036], [0.527, 2.193, 2.139], [2.051, 3.764, 0.612], [3.174, 8.985, 7.605], [1.844, 10.691, 1.271]], "Ti": [[7.799, 4.924, 5.759], [1.035, 0.273, 5.334], [9.656, 8.902, 3.24], [4.759, 0.913, 9.873]], "Zr": [[7.028, 7.304, 0.467], [2.765, 5.274, 7.418], [1.125, 8.37, 7.3], [10.333, 2.863, 4.075], [3.998, 0.155, 7.048], [7.295, 9.852, 8.881], [0.079, 3.598, 0.104], [2.562, 1.833, 1.311], [5.817, 6.544, 8.303], [0.057, 7.755, 10.254], [6.891, 7.604, 3.836], [4.153, 5.816, 3.011], [9.662, 5.937, 2.031]]}}, "run_times": ["melt and quench on the learned potential PET-MAD-S 1.6 (with VASP's single points, to correct its pressure), 6 runs (99 to 102 atoms): 6,992 to 10,559 s each on 4 vCPUs (AMD EPYC).", "r²SCAN+rVV10 relaxation in VASP, 6 runs (99 to 102 atoms): 496 to 1,968 s each on 16 vCPUs (AMD EPYC, Intel Xeon).", "r²SCAN response to a field in VASP, 4 runs (99 to 102 atoms): 1,335 to 2,331 s each on 16 vCPUs (AMD EPYC).", "r²SCAN+rVV10 force constants in VASP, 4 runs (99 to 102 atoms): 748 to 1,079 s each on 16 vCPUs (AMD EPYC, Intel Xeon).", "r²SCAN+rVV10 elastic constants in VASP, 6 runs (99 to 102 atoms): 990 to 3,731 s each on 16 vCPUs (AMD EPYC).", "HSE06 levels in VASP, 4 runs (99 to 102 atoms): 290 to 341 s each on 16 vCPUs (AMD EPYC, Intel Xeon).", "r²SCAN optical spectrum in VASP, 4 runs (99 to 102 atoms): 870 to 1,063 s each on 16 vCPUs (AMD EPYC)."]}